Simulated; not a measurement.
{"formula": "MgRhIn2", "space_group": "Cmcm", "property": "plasma frequency and Fermi velocity", "method": {"name": "r²SCAN", "program": "The DFT code and BoltzTraP2 26.3.1", "known_error": "In our tests on 28 metals, its plasma frequencies missed the measured ones by 13% in the median and were mostly too high, most of all in the magnets Fe and FeSn, at 1.7 and 2.6 times the measured."}, "notes": ["BoltzTraP2 interpolated the bands from 1483 irreducible k-points. The sums over the Fermi surface are at 300 K, without spin–orbit coupling. The plasma frequency is Drude's, unscreened. All electrons are taken to have one mean free path λ, which isn't calculated. Correlations that make electrons heavier are left out."], "structure": {"cell": {"a": 3.914, "b": 9.801, "c": 8.359}, "sites": [["Mg", "4c", 0, 0.0569, 0.25], ["Rh", "4c", 0, 0.7646, 0.25], ["In", "8f", 0, 0.3582, 0.054]], "relaxed_in": "r²SCAN", "starting_structure": "a calculated one from the Alexandria database"}, "values": {"plasma_frequency_eV": 4.81, "rms_fermi_velocity_1e5_m_per_s": 6.95, "resistivity_times_mean_free_path_1e-16_ohm_m2": 15.6, "lowest_plasma_frequency_eV": 3.44, "highest_plasma_frequency_eV": 5.62, "resistivity_times_mean_free_path_along_best_axis_1e-16_ohm_m2": 11.7, "resistivity_times_mean_free_path_along_worst_axis_1e-16_ohm_m2": 28.0}, "ground_state": {"method": "r²SCAN", "program": "dft", "energy_above_hull_meV_per_atom": 19, "magnetic_order": "none"}, "notes_on_the_results": {"notes": ["The plasma frequency is 5.62 eV along c, 5.09 along a and 3.44 along b, with a root mean square of 4.81. On their own k-mesh, these sums have 0.37 states per eV and atom at the Fermi level.", "The resistivity times λ is 11.7 × 10⁻¹⁶ Ω m² along c, 14.1 along a and 28.0 along b, with a harmonic mean of 15.6.", "The remaining notes are on the crystal's structure and ground state.", "Another structure of this formula, one from Alexandria in space group Pnma, lies 15 meV per atom below the crystal."]}, "run_times": {"this_property": ["r²SCAN single point with band energies (8 atoms, 320 k-points, bands at 90 k-points): 17 s on 4 vCPUs (AMD EPYC).", "r²SCAN single point with band energies, 6 runs (8 atoms, 320 k-points): from 11 s (bands at 238 k-points) to 41 s (bands at 1,483 k-points) on 16 vCPUs (AMD EPYC), summing to 1.9 min.", "BoltzTraP2, band interpolation and Boltzmann transport, 4 runs (8 atoms): from 8 s (5 bands, 90 irreducible k-points) to 27 s (6 bands, 1,483 irreducible k-points) on 4 vCPUs (Intel Xeon), summing to 57 s.", "Together these used 35 vCPU-minutes."]}}